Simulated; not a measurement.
{"formula": "Zr3MnRu2", "space_group": "P4/mmm", "property": "magnetic ground state among collinear orders", "method": {"name": "r²SCAN", "program": "dft", "known_error": "On metals of V to Ni other than oxides and halides in our tests, it told rightly whether a magnet has a net moment or is an antiferromagnet in 82 of 96, made strong magnets' net moments 14% too large on average, and gave moments to 13 of 22 that have no magnetic order. Its competing phases and elements may have used any of our builds. Put on one zero, their energies agreed within 0.13 meV per atom in nine of ten, but about one magnetic run in fifty ended in another state."}, "notes": ["The moments are spins alone, and a site's is that within a sphere whose radius is about 0.4 of its atom's shortest bond.", "A label such as Zr2 counts that element's sites, in the structure's order.", "Plain r²SCAN's moments in the antiferromagnetic metals that we tested were about right where the measured ones are large, but 1 to 2 μB too high where those are about 2 μB or less. Plain r²SCAN also gives moments, small or large, to many metals that have no magnetic order."], "caution": "Some of these results are doubtful; see the notes after them.", "values": {"magnetic_order": "antiferromagnetic", "kind_of_order_is_decided_in_this_method": true, "net_moment_μB_per_formula_unit": 0.0, "site_moments_μB": {"Zr2": [0.37, -0.37], "Mn": [3.13, -3.13]}, "list_of_orders": [{"order": "parallel spins", "energy_meV_per_magnetic_atom": 0}, {"order": "the ground state's order (spins opposed in none of the Mn–Mn pairs at 3.24 Å, none at 4.58 Å and all at 10.11 Å)", "energy_meV_per_magnetic_atom": 9.1}, {"order": "spins opposed in 1/4 of the Mn–Mn pairs at 3.24 Å, half at 4.58 Å and none at 10.11 Å", "energy_meV_per_magnetic_atom": 118}, {"order": "spins opposed in half of the Mn–Mn pairs at 3.24 Å, all at 4.58 Å and none at 10.11 Å", "energy_meV_per_magnetic_atom": 182}, {"order": "spins opposed in all of the Mn–Mn pairs at 3.24 Å, none at 4.58 Å and none at 10.11 Å", "energy_meV_per_magnetic_atom": 339}]}, "structure": {"cell": {"a": 3.261, "c": 9.892}, "sites": [["Zr", "1a", 0, 0, 0], ["Zr", "2g", 0, 0, 0.3284], ["Mn", "1d", 0.5, 0.5, 0.5], ["Ru", "2h", 0.5, 0.5, 0.1633]], "relaxed_in": "r²SCAN", "starting_structure": "a calculated one from the Alexandria database"}, "ground_state": {"method": "r²SCAN", "program": "dft", "energy_above_hull_meV_per_atom": 51}, "notes_on_the_results": {"notes": ["By their coarse meshes of k-points, the list's energies can be several meV off.", "Spins are parallel out to 9.78 Å, and opposed in all of the Mn–Mn pairs at 9.89 Å and in none at 10.31 Å. The spins form alternating (001) layers, 9.9 Å apart.", "This is the lowest state found from nine collinear starts. The list's distances and energies, per Mn, are from rougher runs with fewer k-points, on the structure relaxed from parallel spins. With the two compared states relaxed and with the full k-points, this state lies 8.0 meV per Mn below parallel spins. The list leaves out further states, from +224 up.", "This order ends lower than in the list, after a relaxation that strains the crystal by up to 2.2%."]}}